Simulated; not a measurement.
{"formula": "Cs3Sb2I9", "space_group": "P-3m1", "property": "refractive index and optical absorption", "method": {"name": "r²SCAN+rVV10 by independent particles, moved to HSE06's gap, without excitons, local fields, phonons or spin–orbit coupling", "program": "dft", "known_error": "In our tests on 54 crystals with direct gaps over 1.2 eV, it missed the refractive index measured below the gap by 3% on average, while Abbe numbers were about a quarter too high, and absorption near the edge was often only half the measured."}, "notes": ["If p, d or f levels of Sb and I form a band edge, spin–orbit coupling mixes them, which can shrink the spread between polarisations.", "The onsets share the error of HSE06's gap. In our tests on 31 oxides and halides of Zn, Cd, Ga, In, Ge, Sn or Sb, HSE06's gap was nearly always narrower than the measured one, by 0.55 eV on average.", "The remaining notes are on the crystal's structure and ground state.", "The gap of a halide in r²SCAN+rVV10 is typically 25 to 35% too narrow, by our tests.", "With spin–orbit coupling a gap in r²SCAN+rVV10 is usually too narrow, so it needn't be nearer the real one than the gap without."], "caution": "Some of these results are doubtful; see the notes after them.", "structure": {"cell": {"a": 8.39, "c": 10.364}, "sites": [["Cs", "1a", 0, 0, 0], ["Cs", "2d", "1/3", "2/3", 0.3294], ["Sb", "2d", "1/3", "2/3", 0.8105], ["I", "3e", 0.5, 0, 0], ["I", "6i", 0.1656, 0.8344, 0.6614]], "relaxed_in": "r²SCAN+rVV10", "starting_structure": "a measured one from the Crystallography Open Database"}, "values": {"refractive_index_at_long_wavelengths": 2.47, "electronic_permittivity": 6.12, "refractive_index_at_589_nm": 3.24, "refractive_index_at_589_nm_by_polarisation": {"across c": 3.27, "along c": 3.19}, "birefringence_at_long_wavelengths": 0.012, "birefringence_at_589_nm": 0.08, "abbe_number": null, "onset_of_direct_absorption_at_1_per_μm_eV": 1.93, "onset_above_band_gap_eV": 0.09, "onset_of_direct_absorption_at_10_per_μm_eV": 2.21, "direct_absorption_at_589_nm_per_μm": 2.1, "efficiency_of_an_ideal_solar_cell_0.5_μm_thick_by_direct_absorption_percent": 22.6}, "measured": ["The measured optical gap is 2.05 eV, at an unstated temperature, by optical measurement, on a film, taken here to be of the form with space group P-3m1 (Saparov et al., Chemistry of Materials, 2015).", "A measured optical gap includes the effect of vibrations, which usually narrow it, by as much as 1 eV in the widest gaps. The exciton's binding lowers it too, and only some calculations include that. It can lie above a calculated one where the gap is indirect or forbidden, or where it is read from a Tauc plot, which depends on the kind of transition that is assumed."], "ground_state": {"method": "r²SCAN+rVV10", "program": "dft", "energy_above_hull_meV_per_atom": 0, "magnetic_order": "none"}, "notes_on_the_results": {"notes": ["Every transition is moved up by 0.31 eV, which makes the least direct gap 1.87 eV, as in HSE06. The band gap in HSE06 is 1.84 eV, and without phonons nothing is absorbed between the two.", "The transition across r²SCAN+rVV10's least direct gap, at Γ, is allowed: its Kane energy 2|p|²/m is 2.10 eV, as a mean over polarisations (0.00 across c and 6.3 along c).", "Some polarisation reaches 1 per μm at 1.88 eV, and at 2.13 eV all of them do, a spread of 0.25 eV. By axis, it is first reached at 2.13 eV across c and 1.88 eV along c.", "Up to 9 eV, the mean ε₂, smoothed, has peaks of 10 at 2.9 eV, 6.2 at 4.0 eV and 6.8 at 7.0 eV.", "Light of 589 nm lies above the direct gap, so the index there is the real part of a complex one, which we haven't tested and which can change fast with the wavelength. The mean index rises by 0.3349 from 656 to 486 nm, for an Abbe number of 6.7, which doesn't count, since the crystal absorbs at or near those wavelengths.", "Sunlight (AM1.5G) offers 18.6 mA/cm² above the band gap of 1.84 eV, of which a film 500 nm thick on a mirror, with no reflection at its front, absorbs 16.0. With only the radiative loss of a perfect absorber with that gap, a film's efficiency would be 22.6%.", "Spin–orbit coupling, which is left out, narrows the least direct gap by 0.16 eV, and may move the onsets by as much. The absorption at 589 nm could then be much stronger."]}, "run_times": {"this_property": ["HSE06 single point with band energies (14 atoms, 18 k-points, bands at 3 k-points): 74 s on 16 vCPUs (Intel Xeon).", "r²SCAN+rVV10 single point with independent-particle optics, 2 runs (14 atoms, 36 k-points): 39 s (1 k-point for the optics, 33 empty bands) and 6.8 min (104 empty bands) on 4 vCPUs (AMD EPYC).", "Together these used 50 vCPU-minutes."]}}